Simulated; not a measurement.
{"material": "amorphous HfSiO₄ on GaN", "family": "amorphous insulators on GaN and silicon carbide", "design": {"channel": "GaN", "host": "Si", "guest": "Hf", "share": 0.5, "nitrogen": 0}, "what": "one periodic stack of amorphous HfSiO₄ and GaN(0001), with two interfaces", "formula": "Ga120Hf19H18N120O85Si19", "method": "Quenched from the melt with the learned potential PET-MAD, and partly relaxed in r²SCAN with the channel's inner planes held. The barriers use this stack's line-up, HSE06 edges for the channel, and dielectric-dependent PBE0 edges for the vibrating glass. The channel is two mirrored halves, whose backs are capped with hydrogen and face each other across a gap.", "check_against_measurements": {"summary": "Barriers for holes were compared with 18 photoemission values from three groups, mostly of simple oxides on GaN. A change of insulator within one group's values was 0.63 eV off, against 1.03 eV for predicting no change, but among the metal oxides alone it was hardly better than predicting no change. Barriers for electrons failed the same check (1.6 eV off, no better than no change), and oxynitrides, the interface's own dipole and the other properties are unchecked.", "properties": {"barrier for holes": {"bar": "missed, with an error in a change of 0.63 eV, where 0.5 was allowed and predicting no change gives 1.03", "least_change_taken_as_resolved": "0.65 eV"}}, "failed": {"barrier for electrons": "an error in a change of 1.63 eV, against a bar of 0.50 and 1.60 for predicting no change"}}, "known_limit": "Against 12 measured cases on GaN and SiC, ten of this method's conduction edges were within about 0.8 eV, as often high as low. MgO's was about 3 eV too low, and that of an oxide of Al and Ti 1.5 eV too high. So a change in the barrier for electrons between insulators was no better than predicting none.", "caveats": ["By our own rule, a cell is partly crystallised if its cations' strongest Bragg peak is over half a perfect crystal's. Glassy ones have 0.15 to 0.4 of it, and some lie between.", "The hybrid's gaps of these glasses can miss those of real films by about 2 eV either way. Silica's is 9.9 eV against a measured 8.9 (Afanas'ev and Stesmans, 2000), and MgO's barriers on GaN are 2.3 eV for holes and 0.1 for electrons, against a measured 1.2 and 2.8 (Supardan and colleagues, 2019)."], "against_photoemission": "This very pair wasn't compared. In the check's HfO₂ on GaN, the barrier for holes is 0.31 eV above the median of 2 series of measurements (whose values span 1.3 eV). In the check's SiO₂ on GaN, the barrier for holes is within 0.1 eV of the median of 2 series of measurements (whose values span 1.2 eV). This design may miss by another amount.", "quench_ps": 13.8, "partly_crystallised": false, "strongest_bragg_peak_of_the_cations": 0.28, "barriers_ev": {"electrons": 3.114, "holes": 1.293}, "r2scan_gap_at_one_k_point_ev": 1.862, "largest_force_left_ev_angstrom": 0.114, "structure_from_learned_potential": {"lattice_angstrom": [[9.567, 5.524, 0.0], [-9.567, 5.524, 0.0], [0.0, 0.0, 47.038]], "sites_fractional": [["Ga", 0.9938, 0.4977, 0.5955], ["Ga", 0.1668, 0.834, 0.5956], ["Ga", 0.9958, 0.9957, 0.5958], ["Ga", 0.1711, 0.3384, 0.5964], ["Ga", 0.3243, 0.6603, 0.5951], ["Ga", 0.333, 0.1686, 0.5948], ["Ga", 0.5038, 0.5088, 0.5942], ["Ga", 0.6584, 0.8311, 0.5993], ["Ga", 0.4954, 0.9977, 0.5918], ["Ga", 0.6626, 0.3327, 0.5952], ["Ga", 0.8334, 0.6631, 0.5981], ["Ga", 0.8309, 0.1648, 0.5939], ["N", 0.1586, 0.6632, 0.5827], ["N", 0.3317, 0.0025, 0.5808], ["N", 0.1638, 0.1665, 0.583], ["N", 0.3323, 0.5003, 0.58], ["N", 0.4928, 0.828, 0.5827], ["N", 0.498, 0.3361, 0.5827], ["N", 0.6763, 0.6761, 0.5828], ["N", 0.829, 0.9974, 0.5833], ["N", 0.6648, 0.1662, 0.5818], ["N", 0.8306, 0.4976, 0.5819], ["N", 0.9983, 0.8299, 0.5834], ["N", 0.999, 0.3343, 0.5828], ["Ga", 0.1658, 0.6661, 0.5411], ["Ga", 0.3324, 0.0002, 0.5401], ["Ga", 0.1662, 0.1671, 0.5414], ["Ga", 0.333, 0.4997, 0.5401], ["Ga", 0.4996, 0.8313, 0.5411], ["Ga", 0.4995, 0.3339, 0.541], ["Ga", 0.6691, 0.6689, 0.5416], ["Ga", 0.8324, 0.9986, 0.5415], ["Ga", 0.6669, 0.1674, 0.5404], ["Ga", 0.8334, 0.5005, 0.5409], ["Ga", 0.9992, 0.8322, 0.5417], ["Ga", 0.0007, 0.3341, 0.541], ["N", 0.0, 0.5, 0.5277], ["N", 0.1667, 0.8333, 0.5277], ["N", 0.0, 0.0, 0.5277], ["N", 0.1667, 0.3333, 0.5277], ["N", 0.3333, 0.6667, 0.5277], ["N", 0.3333, 0.1667, 0.5277], ["N", 0.5, 0.5, 0.5277], ["N", 0.6667, 0.8333, 0.5277], ["N", 0.5, 0.0, 0.5277], ["N", 0.6667, 0.3333, 0.5277], ["N", 0.8333, 0.6667, 0.5277], ["N", 0.8333, 0.1667, 0.5277], ["Ga", 0.0, 0.5, 0.4861], ["Ga", 0.1667, 0.8333, 0.4861], ["Ga", 0.0, 0.0, 0.4861], ["Ga", 0.1667, 0.3333, 0.4861], ["Ga", 0.3333, 0.6667, 0.4861], ["Ga", 0.3333, 0.1667, 0.4861], ["Ga", 0.5, 0.5, 0.4861], ["Ga", 0.6667, 0.8333, 0.4861], ["Ga", 0.5, 0.0, 0.4861], ["Ga", 0.6667, 0.3333, 0.4861], ["Ga", 0.8333, 0.6667, 0.4861], ["Ga", 0.8333, 0.1667, 0.4861], ["N", 0.1667, 0.6667, 0.4725], ["N", 0.3333, 1.0, 0.4725], ["N", 0.1667, 0.1667, 0.4725], ["N", 0.3333, 0.5, 0.4725], ["N", 0.5, 0.8333, 0.4725], ["N", 0.5, 0.3333, 0.4725], ["N", 0.6667, 0.6667, 0.4725], ["N", 0.8333, 1.0, 0.4725], ["N", 0.6667, 0.1667, 0.4725], ["N", 0.8333, 0.5, 0.4725], ["N", 0.0, 0.8333, 0.4725], ["N", 1.0, 0.3333, 0.4725], ["Ga", 0.1667, 0.6667, 0.4308], ["Ga", 0.3333, 1.0, 0.4308], ["Ga", 0.1667, 0.1667, 0.4308], ["Ga", 0.3333, 0.5, 0.4308], ["Ga", 0.5, 0.8333, 0.4308], ["Ga", 0.5, 0.3333, 0.4308], ["Ga", 0.6667, 0.6667, 0.4308], ["Ga", 0.8333, 1.0, 0.4308], ["Ga", 0.6667, 0.1667, 0.4308], ["Ga", 0.8333, 0.5, 0.4308], ["Ga", 0.0, 0.8333, 0.4308], ["Ga", 1.0, 0.3333, 0.4308], ["N", 0.0, 0.5, 0.4172], ["N", 0.1667, 0.8333, 0.4172], ["N", 0.0, 0.0, 0.4172], ["N", 0.1667, 0.3333, 0.4172], ["N", 0.3333, 0.6667, 0.4172], ["N", 0.3333, 0.1667, 0.4172], ["N", 0.5, 0.5, 0.4172], ["N", 0.6667, 0.8333, 0.4172], ["N", 0.5, 0.0, 0.4172], ["N", 0.6667, 0.3333, 0.4172], ["N", 0.8333, 0.6667, 0.4172], ["N", 0.8333, 0.1667, 0.4172], ["Ga", 0.0, 0.5, 0.3756], ["Ga", 0.1667, 0.8333, 0.3756], ["Ga", 0.0, 0.0, 0.3756], ["Ga", 0.1667, 0.3333, 0.3756], ["Ga", 0.3333, 0.6667, 0.3756], ["Ga", 0.3333, 0.1667, 0.3756], ["Ga", 0.5, 0.5, 0.3756], ["Ga", 0.6667, 0.8333, 0.3756], ["Ga", 0.5, 0.0, 0.3756], ["Ga", 0.6667, 0.3333, 0.3756], ["Ga", 0.8333, 0.6667, 0.3756], ["Ga", 0.8333, 0.1667, 0.3756], ["N", 0.1667, 0.6667, 0.362], ["N", 0.3333, 1.0, 0.362], ["N", 0.1667, 0.1667, 0.362], ["N", 0.3333, 0.5, 0.362], ["N", 0.5, 0.8333, 0.362], ["N", 0.5, 0.3333, 0.362], ["N", 0.6667, 0.6667, 0.362], ["N", 0.8333, 1.0, 0.362], ["N", 0.6667, 0.1667, 0.362], ["N", 0.8333, 0.5, 0.362], ["N", 0.0, 0.8333, 0.362], ["N", 1.0, 0.3333, 0.362], ["H", 0.3333, 1.0, 0.3403], ["H", 0.1667, 0.1667, 0.3403], ["H", 0.3333, 0.5, 0.3403], ["H", 0.5, 0.8333, 0.3403], ["H", 0.6667, 0.6667, 0.3403], ["H", 0.6667, 0.1667, 0.3403], ["H", 0.8333, 0.5, 0.3403], ["H", 0.0, 0.8333, 0.3403], ["H", 1.0, 0.3333, 0.3403], ["Ga", 0.0039, 0.4982, 0.9995], ["Ga", 0.1635, 0.8322, 0.9989], ["Ga", 0.9976, 0.9962, 0.0006], ["Ga", 0.1675, 0.3322, 0.0005], ["Ga", 0.3375, 0.6726, 0.9979], ["Ga", 0.3294, 0.1628, 0.9997], ["Ga", 0.501, 0.4933, 0.9975], ["Ga", 0.6642, 0.8269, 0.9997], ["Ga", 0.4949, 0.0019, 0.0023], ["Ga", 0.6654, 0.3298, 0.0075], ["Ga", 0.8327, 0.6677, 0.9989], ["Ga", 0.8257, 0.1591, 0.9996], ["N", 0.1683, 0.6664, 0.0126], ["N", 0.3258, 0.9968, 0.0145], ["N", 0.1653, 0.1665, 0.0141], ["N", 0.3382, 0.5038, 0.0119], ["N", 0.5014, 0.8361, 0.0135], ["N", 0.497, 0.328, 0.0142], ["N", 0.6632, 0.6602, 0.0137], ["N", 0.8292, 0.9948, 0.0133], ["N", 0.6663, 0.1654, 0.0162], ["N", 0.8357, 0.4988, 0.0124], ["N", 0.998, 0.8285, 0.0142], ["N", 0.9954, 0.3279, 0.0129], ["Ga", 0.168, 0.6676, 0.0545], ["Ga", 0.3316, 0.9995, 0.0554], ["Ga", 0.1663, 0.1665, 0.0552], ["Ga", 0.3349, 0.5015, 0.0541], ["Ga", 0.5003, 0.8331, 0.055], ["Ga", 0.4976, 0.3329, 0.0559], ["Ga", 0.6661, 0.6656, 0.0547], ["Ga", 0.8327, 0.9989, 0.0549], ["Ga", 0.6671, 0.1653, 0.0569], ["Ga", 0.8358, 0.5022, 0.0554], ["Ga", 0.0002, 0.8328, 0.0551], ["Ga", 0.9992, 0.3323, 0.0547], ["N", 0.0, 0.5, 0.0688], ["N", 0.1667, 0.8333, 0.0688], ["N", 0.0, 0.0, 0.0688], ["N", 0.1667, 0.3333, 0.0688], ["N", 0.3333, 0.6667, 0.0688], ["N", 0.3333, 0.1667, 0.0688], ["N", 0.5, 0.5, 0.0688], ["N", 0.6667, 0.8333, 0.0688], ["N", 0.5, 0.0, 0.0688], ["N", 0.6667, 0.3333, 0.0688], ["N", 0.8333, 0.6667, 0.0688], ["N", 0.8333, 0.1667, 0.0688], ["Ga", 0.0, 0.5, 0.1104], ["Ga", 0.1667, 0.8333, 0.1104], ["Ga", 0.0, 0.0, 0.1104], ["Ga", 0.1667, 0.3333, 0.1104], ["Ga", 0.3333, 0.6667, 0.1104], ["Ga", 0.3333, 0.1667, 0.1104], ["Ga", 0.5, 0.5, 0.1104], ["Ga", 0.6667, 0.8333, 0.1104], ["Ga", 0.5, 0.0, 0.1104], ["Ga", 0.6667, 0.3333, 0.1104], ["Ga", 0.8333, 0.6667, 0.1104], ["Ga", 0.8333, 0.1667, 0.1104], ["N", 0.1667, 0.6667, 0.124], ["N", 0.3333, 1.0, 0.124], ["N", 0.1667, 0.1667, 0.124], ["N", 0.3333, 0.5, 0.124], ["N", 0.5, 0.8333, 0.124], ["N", 0.5, 0.3333, 0.124], ["N", 0.6667, 0.6667, 0.124], ["N", 0.8333, 1.0, 0.124], ["N", 0.6667, 0.1667, 0.124], ["N", 0.8333, 0.5, 0.124], ["N", 0.0, 0.8333, 0.124], ["N", 1.0, 0.3333, 0.124], ["Ga", 0.1667, 0.6667, 0.1656], ["Ga", 0.3333, 1.0, 0.1656], ["Ga", 0.1667, 0.1667, 0.1656], ["Ga", 0.3333, 0.5, 0.1656], ["Ga", 0.5, 0.8333, 0.1656], ["Ga", 0.5, 0.3333, 0.1656], ["Ga", 0.6667, 0.6667, 0.1656], ["Ga", 0.8333, 1.0, 0.1656], ["Ga", 0.6667, 0.1667, 0.1656], ["Ga", 0.8333, 0.5, 0.1656], ["Ga", 0.0, 0.8333, 0.1656], ["Ga", 1.0, 0.3333, 0.1656], ["N", 0.0, 0.5, 0.1793], ["N", 0.1667, 0.8333, 0.1793], ["N", 0.0, 0.0, 0.1793], ["N", 0.1667, 0.3333, 0.1793], ["N", 0.3333, 0.6667, 0.1793], ["N", 0.3333, 0.1667, 0.1793], ["N", 0.5, 0.5, 0.1793], ["N", 0.6667, 0.8333, 0.1793], ["N", 0.5, 0.0, 0.1793], ["N", 0.6667, 0.3333, 0.1793], ["N", 0.8333, 0.6667, 0.1793], ["N", 0.8333, 0.1667, 0.1793], ["Ga", 0.0, 0.5, 0.2209], ["Ga", 0.1667, 0.8333, 0.2209], ["Ga", 0.0, 0.0, 0.2209], ["Ga", 0.1667, 0.3333, 0.2209], ["Ga", 0.3333, 0.6667, 0.2209], ["Ga", 0.3333, 0.1667, 0.2209], ["Ga", 0.5, 0.5, 0.2209], ["Ga", 0.6667, 0.8333, 0.2209], ["Ga", 0.5, 0.0, 0.2209], ["Ga", 0.6667, 0.3333, 0.2209], ["Ga", 0.8333, 0.6667, 0.2209], ["Ga", 0.8333, 0.1667, 0.2209], ["N", 0.1667, 0.6667, 0.2345], ["N", 0.3333, 1.0, 0.2345], ["N", 0.1667, 0.1667, 0.2345], ["N", 0.3333, 0.5, 0.2345], ["N", 0.5, 0.8333, 0.2345], ["N", 0.5, 0.3333, 0.2345], ["N", 0.6667, 0.6667, 0.2345], ["N", 0.8333, 1.0, 0.2345], ["N", 0.6667, 0.1667, 0.2345], ["N", 0.8333, 0.5, 0.2345], ["N", 0.0, 0.8333, 0.2345], ["N", 1.0, 0.3333, 0.2345], ["H", 0.3333, 1.0, 0.2562], ["H", 0.1667, 0.1667, 0.2562], ["H", 0.3333, 0.5, 0.2562], ["H", 0.5, 0.8333, 0.2562], ["H", 0.6667, 0.6667, 0.2562], ["H", 0.6667, 0.1667, 0.2562], ["H", 0.8333, 0.5, 0.2562], ["H", 0.0, 0.8333, 0.2562], ["H", 1.0, 0.3333, 0.2562], ["O", 0.763, 0.2494, 0.7371], ["Si", 0.6434, 0.0306, 0.6483], ["O", 0.4953, 0.6627, 0.9176], ["O", 0.9778, 0.2973, 0.9235], ["O", 0.808, 0.508, 0.862], ["O", 0.5915, 0.2716, 0.8427], ["O", 0.6465, 0.4976, 0.8171], ["O", 0.3458, 0.9944, 0.6797], ["O", 0.3278, 0.6801, 0.7723], ["O", 0.9679, 0.3118, 0.6845], ["O", 0.4327, 0.4884, 0.7662], ["O", 0.3479, 0.0979, 0.9097], ["O", 0.5854, 0.8927, 0.7993], ["Hf", 0.9326, 0.7231, 0.8795], ["O", 0.4044, 0.3857, 0.9041], ["Si", 0.8017, 0.1121, 0.8653], ["O", 0.7704, 0.2325, 0.8768], ["Si", 0.0027, 0.2152, 0.7069], ["Si", 0.7198, 0.4214, 0.8332], ["O", 0.0546, 0.2754, 0.6352], ["O", 0.1191, 0.1472, 0.9158], ["O", 0.0818, 0.4551, 0.8244], ["O", 0.8177, 0.6632, 0.9609], ["O", 0.0983, 0.1686, 0.6892], ["Si", 0.3693, 0.5205, 0.6426], ["Si", 0.1312, 0.7948, 0.8179], ["Hf", 0.6943, 0.3705, 0.722], ["O", 0.7723, 0.1329, 0.9625], ["O", 0.6522, 0.904, 0.6347], ["O", 0.6638, 0.4501, 0.9148], ["O", 0.7925, 0.173, 0.6369], ["Hf", 0.1543, 0.0147, 0.9376], ["Hf", 0.4281, 0.8841, 0.7739], ["O", 0.1817, 0.3322, 0.7898], ["O", 0.0811, 0.2814, 0.7367], ["Hf", 0.0538, 0.1461, 0.7717], ["O", 0.8506, 0.092, 0.7679], ["O", 0.6679, 0.5149, 0.7415], ["Si", 0.5737, 0.5881, 0.7475], ["O", 0.5242, 0.5951, 0.6292], ["Hf", 0.6699, 0.6272, 0.9345], ["O", 0.3262, 0.4054, 0.842], ["Si", 0.797, 0.473, 0.6495], ["O", 0.0057, 0.985, 0.9629], ["Hf", 0.4586, 0.9481, 0.7063], ["O", 0.0549, 0.099, 0.8147], ["O", 0.3591, 0.728, 0.9587], ["Si", 0.0278, 0.2071, 0.903], ["Hf", 0.1586, 0.7041, 0.929], ["O", 0.4388, 0.9635, 0.8513], ["Si", 0.6291, 0.0906, 0.9455], ["O", 0.0431, 0.5113, 0.9598], ["Si", 0.9423, 0.3044, 0.651], ["O", 0.8202, 0.399, 0.8109], ["O", 0.3609, 0.5055, 0.6762], ["Si", 0.3396, 0.9933, 0.6462], ["O", 0.5261, 0.6229, 0.7176], ["O", 0.249, 0.5397, 0.7205], ["O", 0.5217, 0.4545, 0.9598], ["O", 0.6224, 0.7717, 0.9615], ["Hf", 0.7961, 0.3893, 0.9006], ["O", 0.0618, 0.8828, 0.8054], ["O", 0.7742, 0.4465, 0.6834], ["O", 0.8473, 0.6244, 0.636], ["Si", 0.6585, 0.7924, 0.7961], ["Hf", 0.432, 0.1151, 0.8245], ["O", 0.1748, 0.0877, 0.7533], ["Hf", 0.4684, 0.288, 0.929], ["O", 0.4194, 0.766, 0.6932], ["O", 0.165, 0.8394, 0.9593], ["O", 0.6462, 0.2253, 0.9272], ["O", 0.9736, 0.5783, 0.9064], ["O", 0.4999, 0.0259, 0.6327], ["Hf", 0.1092, 0.2983, 0.8342], ["O", 0.3961, 0.2466, 0.7952], ["O", 0.9366, 0.4431, 0.6388], ["Si", 0.1003, 0.4188, 0.9431], ["O", 0.0195, 0.4568, 0.7705], ["Hf", 0.3714, 0.1345, 0.7572], ["O", 0.2245, 0.8501, 0.6323], ["O", 0.6635, 0.3486, 0.6337], ["O", 0.4923, 0.0903, 0.7837], ["O", 0.2797, 0.5904, 0.6314], ["Si", 0.763, 0.1017, 0.7415], ["Hf", 0.1602, 0.1707, 0.651], ["O", 0.3179, 0.1244, 0.6353], ["O", 0.1264, 0.3254, 0.8787], ["O", 0.0166, 0.0053, 0.6341], ["O", 0.7908, 0.7265, 0.902], ["O", 0.597, 0.9755, 0.7404], ["Hf", 0.2061, 0.4857, 0.7605], ["O", 0.3083, 0.8077, 0.9033], ["Hf", 0.4511, 0.4466, 0.8092], ["O", 0.3188, 0.1702, 0.9607], ["Si", 0.389, 0.612, 0.7025], ["O", 0.4982, 0.2282, 0.7242], ["O", 0.2045, 0.5317, 0.9193], ["O", 0.1751, 0.3581, 0.9622], ["Si", 0.5052, 0.7799, 0.9401], ["O", 0.8488, 0.0863, 0.7141], ["O", 0.0977, 0.8558, 0.9057], ["O", 0.8189, 0.8746, 0.8055], ["Si", 0.9653, 0.9308, 0.8225], ["O", 0.1264, 0.7822, 0.8525], ["O", 0.6268, 0.0551, 0.6808], ["Si", 0.9851, 0.483, 0.8027], ["O", 0.9343, 0.8686, 0.8537], ["O", 0.659, 0.7357, 0.7644], ["Hf", 0.3298, 0.5018, 0.89], ["O", 0.5012, 0.0622, 0.9663], ["O", 0.3411, 0.9408, 0.7408], ["Hf", 0.5026, 0.8258, 0.843], ["O", 0.9023, 0.1783, 0.8385], ["O", 0.5778, 0.9412, 0.9289], ["O", 0.5461, 0.6715, 0.8172], ["O", 0.8874, 0.0839, 0.89], ["O", 0.3009, 0.357, 0.6298], ["O", 0.2906, 0.8711, 0.8053], ["O", 0.6777, 0.9542, 0.8591], ["Hf", 0.284, 0.9479, 0.8795], ["O", 0.3884, 0.6587, 0.864], ["O", 0.0322, 0.6456, 0.804], ["O", 0.2762, 0.0735, 0.8487]]}, "structure_after_r2scan": {"lattice_angstrom": [[9.567, 5.524, 0.0], [-9.567, 5.524, 0.0], [0.0, 0.0, 47.038]], "sites_fractional": [["Ga", 0.994, 0.4977, 0.5958], ["Ga", 0.168, 0.8352, 0.5963], ["Ga", 0.9963, 0.9969, 0.5967], ["Ga", 0.1715, 0.3398, 0.5971], ["Ga", 0.3243, 0.6615, 0.5955], ["Ga", 0.3337, 0.1694, 0.595], ["Ga", 0.5038, 0.5099, 0.5943], ["Ga", 0.6552, 0.8272, 0.6008], ["Ga", 0.4964, 0.9984, 0.5927], ["Ga", 0.6632, 0.3333, 0.5954], ["Ga", 0.8341, 0.6635, 0.5981], ["Ga", 0.8307, 0.1642, 0.5949], ["N", 0.1588, 0.6642, 0.583], ["N", 0.3331, 0.0034, 0.5811], ["N", 0.165, 0.1685, 0.5834], ["N", 0.3317, 0.5007, 0.5803], ["N", 0.4931, 0.8287, 0.5831], ["N", 0.4986, 0.3373, 0.5828], ["N", 0.6773, 0.6762, 0.5826], ["N", 0.8282, 0.9965, 0.5841], ["N", 0.6655, 0.1666, 0.5822], ["N", 0.8314, 0.4979, 0.582], ["N", 0.9997, 0.8317, 0.5839], ["N", 0.9984, 0.3338, 0.5832], ["Ga", 0.1656, 0.6663, 0.5413], ["Ga", 0.3328, 0.0003, 0.5403], ["Ga", 0.1663, 0.1674, 0.5416], ["Ga", 0.3328, 0.4996, 0.5403], ["Ga", 0.4997, 0.8315, 0.5414], ["Ga", 0.4997, 0.3341, 0.5411], ["Ga", 0.6695, 0.6694, 0.5416], ["Ga", 0.8321, 0.9984, 0.5421], ["Ga", 0.667, 0.1673, 0.5407], ["Ga", 0.8335, 0.5006, 0.541], ["Ga", 0.9994, 0.8325, 0.542], ["Ga", 0.0005, 0.334, 0.5413], ["N", 0.0, 0.5, 0.5277], ["N", 0.1667, 0.8333, 0.5277], ["N", 0.0, 0.0, 0.5277], ["N", 0.1667, 0.3333, 0.5277], ["N", 0.3333, 0.6667, 0.5277], ["N", 0.3333, 0.1667, 0.5277], ["N", 0.5, 0.5, 0.5277], ["N", 0.6667, 0.8333, 0.5277], ["N", 0.5, 0.0, 0.5277], ["N", 0.6667, 0.3333, 0.5277], ["N", 0.8333, 0.6667, 0.5277], ["N", 0.8333, 0.1667, 0.5277], ["Ga", 0.0, 0.5, 0.4861], ["Ga", 0.1667, 0.8333, 0.4861], ["Ga", 0.0, 0.0, 0.4861], ["Ga", 0.1667, 0.3333, 0.4861], ["Ga", 0.3333, 0.6667, 0.4861], ["Ga", 0.3333, 0.1667, 0.4861], ["Ga", 0.5, 0.5, 0.4861], ["Ga", 0.6667, 0.8333, 0.4861], ["Ga", 0.5, 0.0, 0.4861], ["Ga", 0.6667, 0.3333, 0.4861], ["Ga", 0.8333, 0.6667, 0.4861], ["Ga", 0.8333, 0.1667, 0.4861], ["N", 0.1667, 0.6667, 0.4725], ["N", 0.3333, 1.0, 0.4725], ["N", 0.1667, 0.1667, 0.4725], ["N", 0.3333, 0.5, 0.4725], ["N", 0.5, 0.8333, 0.4725], ["N", 0.5, 0.3333, 0.4725], ["N", 0.6667, 0.6667, 0.4725], ["N", 0.8333, 1.0, 0.4725], ["N", 0.6667, 0.1667, 0.4725], ["N", 0.8333, 0.5, 0.4725], ["N", 0.0, 0.8333, 0.4725], ["N", 1.0, 0.3333, 0.4725], ["Ga", 0.1667, 0.6667, 0.4308], ["Ga", 0.3333, 1.0, 0.4308], ["Ga", 0.1667, 0.1667, 0.4308], ["Ga", 0.3333, 0.5, 0.4308], ["Ga", 0.5, 0.8333, 0.4308], ["Ga", 0.5, 0.3333, 0.4308], ["Ga", 0.6667, 0.6667, 0.4308], ["Ga", 0.8333, 1.0, 0.4308], ["Ga", 0.6667, 0.1667, 0.4308], ["Ga", 0.8333, 0.5, 0.4308], ["Ga", 0.0, 0.8333, 0.4308], ["Ga", 1.0, 0.3333, 0.4308], ["N", 0.0, 0.5, 0.4172], ["N", 0.1667, 0.8333, 0.4172], ["N", 0.0, 0.0, 0.4172], ["N", 0.1667, 0.3333, 0.4172], ["N", 0.3333, 0.6667, 0.4172], ["N", 0.3333, 0.1667, 0.4172], ["N", 0.5, 0.5, 0.4172], ["N", 0.6667, 0.8333, 0.4172], ["N", 0.5, 0.0, 0.4172], ["N", 0.6667, 0.3333, 0.4172], ["N", 0.8333, 0.6667, 0.4172], ["N", 0.8333, 0.1667, 0.4172], ["Ga", 0.0, 0.5, 0.3756], ["Ga", 0.1667, 0.8333, 0.3756], ["Ga", 0.0, 0.0, 0.3756], ["Ga", 0.1667, 0.3333, 0.3756], ["Ga", 0.3333, 0.6667, 0.3756], ["Ga", 0.3333, 0.1667, 0.3756], ["Ga", 0.5, 0.5, 0.3756], ["Ga", 0.6667, 0.8333, 0.3756], ["Ga", 0.5, 0.0, 0.3756], ["Ga", 0.6667, 0.3333, 0.3756], ["Ga", 0.8333, 0.6667, 0.3756], ["Ga", 0.8333, 0.1667, 0.3756], ["N", 0.1667, 0.6667, 0.362], ["N", 0.3333, 1.0, 0.362], ["N", 0.1667, 0.1667, 0.362], ["N", 0.3333, 0.5, 0.362], ["N", 0.5, 0.8333, 0.362], ["N", 0.5, 0.3333, 0.362], ["N", 0.6667, 0.6667, 0.362], ["N", 0.8333, 1.0, 0.362], ["N", 0.6667, 0.1667, 0.362], ["N", 0.8333, 0.5, 0.362], ["N", 0.0, 0.8333, 0.362], ["N", 1.0, 0.3333, 0.362], ["H", 0.3333, 1.0, 0.3403], ["H", 0.1667, 0.1667, 0.3403], ["H", 0.3333, 0.5, 0.3403], ["H", 0.5, 0.8333, 0.3403], ["H", 0.6667, 0.6667, 0.3403], ["H", 0.6667, 0.1667, 0.3403], ["H", 0.8333, 0.5, 0.3403], ["H", 0.0, 0.8333, 0.3403], ["H", 1.0, 0.3333, 0.3403], ["Ga", 0.0072, 0.4996, 0.9995], ["Ga", 0.1665, 0.8342, 0.9997], ["Ga", 0.0005, 0.9981, 0.0012], ["Ga", 0.1698, 0.3335, 0.0004], ["Ga", 0.3408, 0.6746, 0.9982], ["Ga", 0.3321, 0.1658, 0.0003], ["Ga", 0.5047, 0.4959, 0.9978], ["Ga", 0.667, 0.8286, 0.0001], ["Ga", 0.4987, 0.0052, 0.0022], ["Ga", 0.6674, 0.331, 0.0067], ["Ga", 0.8356, 0.6698, 0.9991], ["Ga", 0.8293, 0.1613, 0.0001], ["N", 0.1712, 0.6678, 0.0129], ["N", 0.3297, 0.9996, 0.0146], ["N", 0.1677, 0.1687, 0.0145], ["N", 0.3405, 0.5053, 0.0119], ["N", 0.5042, 0.8386, 0.0135], ["N", 0.5, 0.3306, 0.0145], ["N", 0.6663, 0.6624, 0.0139], ["N", 0.8317, 0.9963, 0.0136], ["N", 0.6696, 0.1677, 0.0163], ["N", 0.8384, 0.5001, 0.0122], ["N", 0.0007, 0.8302, 0.0146], ["N", 0.9987, 0.3301, 0.0131], ["Ga", 0.1682, 0.6676, 0.0545], ["Ga", 0.3321, 0.9998, 0.0554], ["Ga", 0.1666, 0.167, 0.0553], ["Ga", 0.3351, 0.5016, 0.054], ["Ga", 0.5006, 0.8336, 0.0549], ["Ga", 0.4982, 0.3331, 0.0559], ["Ga", 0.6664, 0.6658, 0.0548], ["Ga", 0.8329, 0.9991, 0.0549], ["Ga", 0.6673, 0.1657, 0.0568], ["Ga", 0.8359, 0.5022, 0.0551], ["Ga", 0.0003, 0.8329, 0.0552], ["Ga", 0.9996, 0.3326, 0.0547], ["N", 0.0, 0.5, 0.0688], ["N", 0.1667, 0.8333, 0.0688], ["N", 0.0, 0.0, 0.0688], ["N", 0.1667, 0.3333, 0.0688], ["N", 0.3333, 0.6667, 0.0688], ["N", 0.3333, 0.1667, 0.0688], ["N", 0.5, 0.5, 0.0688], ["N", 0.6667, 0.8333, 0.0688], ["N", 0.5, 0.0, 0.0688], ["N", 0.6667, 0.3333, 0.0688], ["N", 0.8333, 0.6667, 0.0688], ["N", 0.8333, 0.1667, 0.0688], ["Ga", 0.0, 0.5, 0.1104], ["Ga", 0.1667, 0.8333, 0.1104], ["Ga", 0.0, 0.0, 0.1104], ["Ga", 0.1667, 0.3333, 0.1104], ["Ga", 0.3333, 0.6667, 0.1104], ["Ga", 0.3333, 0.1667, 0.1104], ["Ga", 0.5, 0.5, 0.1104], ["Ga", 0.6667, 0.8333, 0.1104], ["Ga", 0.5, 0.0, 0.1104], ["Ga", 0.6667, 0.3333, 0.1104], ["Ga", 0.8333, 0.6667, 0.1104], ["Ga", 0.8333, 0.1667, 0.1104], ["N", 0.1667, 0.6667, 0.124], ["N", 0.3333, 1.0, 0.124], ["N", 0.1667, 0.1667, 0.124], ["N", 0.3333, 0.5, 0.124], ["N", 0.5, 0.8333, 0.124], ["N", 0.5, 0.3333, 0.124], ["N", 0.6667, 0.6667, 0.124], ["N", 0.8333, 1.0, 0.124], ["N", 0.6667, 0.1667, 0.124], ["N", 0.8333, 0.5, 0.124], ["N", 0.0, 0.8333, 0.124], ["N", 1.0, 0.3333, 0.124], ["Ga", 0.1667, 0.6667, 0.1656], ["Ga", 0.3333, 1.0, 0.1656], ["Ga", 0.1667, 0.1667, 0.1656], ["Ga", 0.3333, 0.5, 0.1656], ["Ga", 0.5, 0.8333, 0.1656], ["Ga", 0.5, 0.3333, 0.1656], ["Ga", 0.6667, 0.6667, 0.1656], ["Ga", 0.8333, 1.0, 0.1656], ["Ga", 0.6667, 0.1667, 0.1656], ["Ga", 0.8333, 0.5, 0.1656], ["Ga", 0.0, 0.8333, 0.1656], ["Ga", 1.0, 0.3333, 0.1656], ["N", 0.0, 0.5, 0.1793], ["N", 0.1667, 0.8333, 0.1793], ["N", 0.0, 0.0, 0.1793], ["N", 0.1667, 0.3333, 0.1793], ["N", 0.3333, 0.6667, 0.1793], ["N", 0.3333, 0.1667, 0.1793], ["N", 0.5, 0.5, 0.1793], ["N", 0.6667, 0.8333, 0.1793], ["N", 0.5, 0.0, 0.1793], ["N", 0.6667, 0.3333, 0.1793], ["N", 0.8333, 0.6667, 0.1793], ["N", 0.8333, 0.1667, 0.1793], ["Ga", 0.0, 0.5, 0.2209], ["Ga", 0.1667, 0.8333, 0.2209], ["Ga", 0.0, 0.0, 0.2209], ["Ga", 0.1667, 0.3333, 0.2209], ["Ga", 0.3333, 0.6667, 0.2209], ["Ga", 0.3333, 0.1667, 0.2209], ["Ga", 0.5, 0.5, 0.2209], ["Ga", 0.6667, 0.8333, 0.2209], ["Ga", 0.5, 0.0, 0.2209], ["Ga", 0.6667, 0.3333, 0.2209], ["Ga", 0.8333, 0.6667, 0.2209], ["Ga", 0.8333, 0.1667, 0.2209], ["N", 0.1667, 0.6667, 0.2345], ["N", 0.3333, 1.0, 0.2345], ["N", 0.1667, 0.1667, 0.2345], ["N", 0.3333, 0.5, 0.2345], ["N", 0.5, 0.8333, 0.2345], ["N", 0.5, 0.3333, 0.2345], ["N", 0.6667, 0.6667, 0.2345], ["N", 0.8333, 1.0, 0.2345], ["N", 0.6667, 0.1667, 0.2345], ["N", 0.8333, 0.5, 0.2345], ["N", 0.0, 0.8333, 0.2345], ["N", 1.0, 0.3333, 0.2345], ["H", 0.3333, 1.0, 0.2562], ["H", 0.1667, 0.1667, 0.2562], ["H", 0.3333, 0.5, 0.2562], ["H", 0.5, 0.8333, 0.2562], ["H", 0.6667, 0.6667, 0.2562], ["H", 0.6667, 0.1667, 0.2562], ["H", 0.8333, 0.5, 0.2562], ["H", 0.0, 0.8333, 0.2562], ["H", 1.0, 0.3333, 0.2562], ["O", 0.7731, 0.2662, 0.7381], ["Si", 0.6434, 0.0347, 0.6496], ["O", 0.5039, 0.6673, 0.9178], ["O", 0.9836, 0.3016, 0.9223], ["O", 0.8265, 0.5214, 0.8629], ["O", 0.6004, 0.3003, 0.8469], ["O", 0.6742, 0.5177, 0.8166], ["O", 0.3458, 0.0055, 0.6804], ["O", 0.3431, 0.6878, 0.7665], ["O", 0.97, 0.3164, 0.6852], ["O", 0.4421, 0.5025, 0.7685], ["O", 0.3578, 0.1029, 0.9126], ["O", 0.6065, 0.9033, 0.7978], ["Hf", 0.9463, 0.7284, 0.8804], ["O", 0.4138, 0.3947, 0.9051], ["Si", 0.812, 0.1198, 0.8629], ["O", 0.7854, 0.2429, 0.8748], ["Si", 0.0059, 0.221, 0.7078], ["Si", 0.737, 0.4368, 0.8344], ["O", 0.0591, 0.2822, 0.6358], ["O", 0.1201, 0.1472, 0.9163], ["O", 0.0952, 0.4633, 0.827], ["O", 0.8239, 0.6671, 0.9611], ["O", 0.1017, 0.1749, 0.6899], ["Si", 0.3758, 0.532, 0.6431], ["Si", 0.1588, 0.7859, 0.822], ["Hf", 0.6912, 0.3737, 0.7223], ["O", 0.7818, 0.1392, 0.9629], ["O", 0.6504, 0.9076, 0.6356], ["O", 0.6741, 0.4541, 0.9157], ["O", 0.7953, 0.175, 0.6378], ["Hf", 0.1602, 0.0197, 0.9386], ["Hf", 0.4393, 0.8852, 0.7748], ["O", 0.1799, 0.3355, 0.7901], ["O", 0.0817, 0.2835, 0.7379], ["Hf", 0.0501, 0.1484, 0.7736], ["O", 0.8506, 0.1049, 0.7696], ["O", 0.6642, 0.5176, 0.7411], ["Si", 0.5796, 0.6, 0.7486], ["O", 0.5274, 0.6087, 0.6279], ["Hf", 0.6789, 0.6313, 0.934], ["O", 0.3466, 0.4242, 0.8426], ["Si", 0.796, 0.4739, 0.6498], ["O", 0.0111, 0.9876, 0.9638], ["Hf", 0.4573, 0.9645, 0.7084], ["O", 0.0826, 0.1058, 0.8155], ["O", 0.365, 0.7292, 0.9591], ["Si", 0.0339, 0.2096, 0.9021], ["Hf", 0.1675, 0.7086, 0.9302], ["O", 0.4503, 0.9885, 0.853], ["Si", 0.6393, 0.0958, 0.9455], ["O", 0.052, 0.5135, 0.9601], ["Si", 0.9445, 0.3081, 0.6518], ["O", 0.8291, 0.3956, 0.8135], ["O", 0.3849, 0.5321, 0.6766], ["Si", 0.3409, 0.9995, 0.6469], ["O", 0.528, 0.642, 0.7202], ["O", 0.2448, 0.5303, 0.719], ["O", 0.5309, 0.459, 0.9605], ["O", 0.627, 0.7733, 0.962], ["Hf", 0.8071, 0.3933, 0.9004], ["O", 0.1227, 0.9029, 0.8088], ["O", 0.7714, 0.4472, 0.6835], ["O", 0.8448, 0.6249, 0.6361], ["Si", 0.689, 0.8108, 0.7968], ["Hf", 0.4363, 0.1445, 0.8298], ["O", 0.176, 0.0931, 0.7559], ["Hf", 0.4771, 0.2953, 0.9297], ["O", 0.4136, 0.7788, 0.6969], ["O", 0.1721, 0.8432, 0.9605], ["O", 0.6587, 0.2282, 0.9264], ["O", 0.9825, 0.5816, 0.9077], ["O", 0.5002, 0.0302, 0.6336], ["Hf", 0.126, 0.3058, 0.8345], ["O", 0.4164, 0.2686, 0.7969], ["O", 0.9364, 0.4451, 0.6392], ["Si", 0.1066, 0.4209, 0.9424], ["O", 0.0345, 0.4727, 0.773], ["Hf", 0.3679, 0.1351, 0.7611], ["O", 0.2248, 0.856, 0.6332], ["O", 0.6635, 0.3487, 0.6338], ["O", 0.4473, 0.061, 0.7913], ["O", 0.2812, 0.5965, 0.632], ["Si", 0.7686, 0.1161, 0.7425], ["Hf", 0.1643, 0.1781, 0.6517], ["O", 0.3205, 0.1305, 0.6353], ["O", 0.1401, 0.3292, 0.8788], ["O", 0.0201, 0.013, 0.635], ["O", 0.8024, 0.7327, 0.9022], ["O", 0.6016, 0.9951, 0.7418], ["Hf", 0.2121, 0.4892, 0.7601], ["O", 0.3227, 0.8159, 0.9059], ["Hf", 0.479, 0.4729, 0.8107], ["O", 0.3232, 0.177, 0.9617], ["Si", 0.3913, 0.6252, 0.7039], ["O", 0.5, 0.2208, 0.7273], ["O", 0.2139, 0.5348, 0.9193], ["O", 0.175, 0.3555, 0.9621], ["Si", 0.5116, 0.7827, 0.9404], ["O", 0.8511, 0.0936, 0.7154], ["O", 0.108, 0.86, 0.9075], ["O", 0.8583, 0.8878, 0.8025], ["Si", 0.0028, 0.9368, 0.8217], ["O", 0.148, 0.7851, 0.8564], ["O", 0.6273, 0.0621, 0.6818], ["Si", 0.9949, 0.4874, 0.8055], ["O", 0.9529, 0.8668, 0.852], ["O", 0.6787, 0.7438, 0.7656], ["Hf", 0.3433, 0.5126, 0.8893], ["O", 0.5129, 0.0724, 0.9665], ["O", 0.3432, 0.9455, 0.7437], ["Hf", 0.4982, 0.8376, 0.8408], ["O", 0.9199, 0.1848, 0.8369], ["O", 0.5865, 0.9446, 0.9298], ["O", 0.5773, 0.6925, 0.8188], ["O", 0.8944, 0.0884, 0.8881], ["O", 0.3078, 0.3667, 0.6315], ["O", 0.3124, 0.809, 0.8125], ["O", 0.681, 0.9684, 0.8557], ["Hf", 0.2984, 0.9558, 0.8824], ["O", 0.4044, 0.6772, 0.8645], ["O", 0.029, 0.6466, 0.8095], ["O", 0.2826, 0.0915, 0.8546]]}, "definitions": "The barrier for holes is the channel's valence edge less the insulator's, and that for electrons is the insulator's conduction edge less the channel's. By our own rule, the glass's valence edge passes over one filled level for every 20 anions, which in oxides usually puts it 0.2 to 0.7 eV under the highest, and with nitrogen can put it further. Its conduction edge passes over up to as many empty levels that are spread over fewer than ten atoms.", "run_times": ["r²SCAN and HSE06 on the channel's crystal (4 atoms): 11 s on 16 vCPUs (Intel Xeon).", "melt, quench and vibrations of the glass with PET-MAD, 6 runs (108 atoms): 848 to 2,033 s each on 4 vCPUs (AMD EPYC, Intel Xeon).", "r²SCAN relaxation of the glass in the DFT code, 6 runs (108 atoms): 125 to 521 s each on 16 vCPUs (AMD EPYC, Intel Xeon).", "levels of the glass in the DFT code, once with HSE06 and twice with dielectric-dependent PBE0, 6 runs (108 atoms): 339 to 556 s each on 16 vCPUs (AMD EPYC).", "melt and quench of the insulator on the channel with PET-MAD, 10 runs (291 atoms): 788 to 2,720 s each on 16 vCPUs (AMD EPYC, Intel Xeon).", "r²SCAN relaxation of the stack in the DFT code, 10 runs (381 atoms): 470 to 856 s each on 16 vCPUs (AMD EPYC)."]}